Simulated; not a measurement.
{"formula": "TlMgScCl6", "space_group": "P-31c", "property": "electric field gradients and quadrupole couplings", "method": {"name": "r²SCAN+rVV10", "program": "dft", "known_error": "In our tests on 74 crystals, 83 quadrupole couplings of various elements lay typically 10% from the measured ones, and within 25% four times in five, though small ones can be far off."}, "notes": ["The gradients are for atoms at rest. Vzz is the tensor's principal value of largest size. A coupling is the size of eQVzz/h, for the isotope's tabulated quadrupole moment Q (Stone, IAEA, INDC(NDS)-0833, 2021).", "Spin–orbit coupling is left out, which can move the gradients at and beside Tl. In our tests it moved some heavy elements' by next to nothing, and Bi's in Bi₂Se₃ by over half.", "We haven't compared a gradient at Tl with measurement, so the known error doesn't cover it.", "The remaining notes are on the crystal's structure and ground state.", "The gap of a halide in r²SCAN+rVV10 is typically 25 to 35% too narrow, by our tests."], "structure": {"cell": {"a": 6.491, "c": 13.744}, "sites": [["Tl", "2b", 0, 0, 0], ["Mg", "2c", "1/3", "2/3", 0.25], ["Sc", "2d", "2/3", "1/3", 0.25], ["Cl", "12i", 0.0008, 0.3747, 0.6459]], "relaxed_in": "r²SCAN+rVV10", "starting_structure": "a calculated one from the Alexandria database"}, "values": {"sites": {"Tl": {"Vzz_1e21_V_per_m2": -4.58, "asymmetry": 0.0}, "Mg": {"Vzz_1e21_V_per_m2": -0.035, "asymmetry": 0.0, "isotope": "25Mg", "quadrupole_coupling_size_MHz": 0.166, "highest_NQR_line_MHz": 0.05}, "Sc": {"Vzz_1e21_V_per_m2": -0.032, "asymmetry": 0.0, "isotope": "45Sc", "quadrupole_coupling_size_MHz": 0.172, "highest_NQR_line_MHz": 0.037}, "Cl": {"Vzz_1e21_V_per_m2": -5.22, "asymmetry": 0.42, "Vzz_axis": "at 86° to its shortest bond (to Sc)", "isotope": "35Cl", "quadrupole_coupling_size_MHz": 10.3, "highest_NQR_line_MHz": 5.3}}}, "ground_state": {"method": "r²SCAN+rVV10", "program": "dft", "energy_above_hull_meV_per_atom": 16, "magnetic_order": "none"}, "notes_on_the_results": {"notes": ["By Löwdin's projections, Cl's p orbital along the axis of Vzz holds 1.91 electrons, and the two across it 1.83 each on average. These counts move charge from anions to cations, so they compare only between sites with like neighbours, and to about 0.03 electron. In our tests an imbalance of under 0.2 electron followed the gradient poorly."]}, "run_times": {"this_property": ["r²SCAN+rVV10 single point with electric field gradients (18 atoms, 108 k-points): 11 s on 16 vCPUs (Intel Xeon).", "r²SCAN+rVV10 single point (18 atoms, 108 k-points): 16 s on 16 vCPUs (Intel Xeon).", "Together these used 7.2 vCPU-minutes."]}}